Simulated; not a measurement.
{"material": "amorphous Pr₀.₇Ga₀.₃O₁.₅ on Ge", "family": "amorphous insulators on silicon, germanium and other cubic channels", "design": {"channel": "Ge", "host": "Pr", "guest": "Ga", "share": 0.3, "nitrogen": 0}, "what": "one periodic stack of amorphous Pr₀.₇Ga₀.₃O₁.₅ and Ge(001), with two interfaces", "formula": "Ga15Pr35Ge88O91", "method": "A stack is periodic, with two abrupt interfaces on Ge(001), and has no native oxide, interlayer, hydrogen or fixed charge. The insulator has just enough extra anions to take the electrons of the faces' cut bonds. The insulator was melted and quenched between the faces by the learned potential PET-MAD, with every mass set to 25 u, under restraints that keep the channel whole, its back bonds free of anions, the anions apart and the film unpolarised. Then r²SCAN relaxed it for up to about eight steps at one k-point, with the channel's inner planes held, and lined up the two sides by the potentials at their atoms. The insulator's edges are medians over 6 cells of the glass alone, which PET-MAD quenched and r²SCAN relaxed. They are from PBE0 with 1/ε∞ of exact exchange, in one snapshot of PET-MAD's zero-point and 300 K vibrations. The channel's edges are HSE06's at r²SCAN's lattice, with the valence edge raised as spin–orbit coupling raises r²SCAN's. The code is our DFT code, but for the channel's lattice and spin–orbit shift and the glass's ε∞, which are VASP's.", "check_against_measurements": {"summary": "This method failed its check, against internal photoemission from one group on 12 channels and photoemission from seven groups on silicon. Between channels, a change in the insulator's conduction edge over the channel's valence edge was 0.68 eV off (root mean square), where 0.5 was allowed and predicting no change gives 0.70. A change of insulator was 0.69 eV off for electrons, against 0.64, and 0.87 for holes, against 0.92. Without silica, both were about twice as far off as predicting no change. Against internal photoemission, the conduction edges of insulators other than silica lay 0.5 eV too low on silicon, on average, and 0.5 eV too high on germanium. Barriers for holes were 0.7 eV too high on average, and Al₂O₃'s and HfO₂'s on silicon 0.9 to 2.3 eV too high. Nine of the alloy channels weren't compared, SiGe among them. The channel's gap, which the barrier for electrons subtracts, is unchecked, as are the density, the permittivity and the bonds.", "properties": {}}, "known_limit": "Where our DFT code holds a lanthanide's 4f shell in the core, it uses pslibrary's PAW files with an added f projector. That projector was set by agreement with VASP, so a repeat in VASP isn't wholly independent.", "caveats": ["The potential feels no long-range field, and it sets where the ions near the interface end up, and so the interface's dipole. Melting eight pairs again in r²SCAN moved their mean barriers by up to 0.7 eV, and the standard errors leave that out.", "A stack has a gap if r²SCAN gives it over 0.3 eV at its one k-point. The others are averaged in, and the mean is unsound if they are the majority.", "The learned potential treated Pr as La. DFT has Pr with its 4f shell in the core, so the edges leave out any 4f levels.", "By our own rule, a cell is partly crystallised if its cations' strongest Bragg peak is over half a perfect crystal's. Glassy ones have 0.15 to 0.4 of it, and some lie between.", "The hybrid's gaps of these glasses can miss those of real films by about 2 eV either way. Silica's is 9.9 eV against a measured 8.9 (Afanas'ev and Stesmans, 2000)."], "this_stack": {"electron_barrier_ev": 2.242, "hole_barrier_ev": 2.293, "r2scan_gap_at_one_k_point_ev": 0.917}, "mean_of_all_stacks": {"electron_barrier_ev": 2.487, "hole_barrier_ev": 2.048, "percent_with_a_gap": 80.0}, "partly_crystallised": false, "strongest_bragg_peak_of_the_cations": 0.219, "mean_atom_of_the_channel_faces": {"bonds_to_insulator_anions": 2.0, "bonds_to_insulator_cations": 0.0, "bonds_along_the_face": 0.0, "share_with_under_four_bonds": 0.0}, "largest_force_left_ev_angstrom": 0.189, "quench_ps": 13.8, "structure_from_learned_potential": {"lattice_angstrom": [[11.361, 0.0, 0.0], [0.0, 11.361, 0.0], [0.0, 0.0, 34.072]], "sites_fractional": [["Ge", 0.0157, 0.0201, 0.4207], ["Ge", 0.2296, 0.2401, 0.4149], ["Ge", 0.0284, 0.5175, 0.4174], ["Ge", 0.2409, 0.7371, 0.4185], ["Ge", 0.5401, 0.017, 0.4219], ["Ge", 0.7495, 0.2246, 0.4086], ["Ge", 0.522, 0.4979, 0.4134], ["Ge", 0.7208, 0.7184, 0.4177], ["Ge", 0.1261, 0.3777, 0.3722], ["Ge", 0.3818, 0.1197, 0.381], ["Ge", 0.1279, 0.8782, 0.379], ["Ge", 0.3734, 0.6172, 0.3766], ["Ge", 0.6367, 0.3705, 0.371], ["Ge", 0.8838, 0.1086, 0.3714], ["Ge", 0.627, 0.8707, 0.3763], ["Ge", 0.8744, 0.6195, 0.3782], ["Ge", 0.9985, 0.2501, 0.3328], ["Ge", 0.2534, 0.0008, 0.3361], ["Ge", 0.9986, 0.7525, 0.3366], ["Ge", 0.2518, 0.5004, 0.3324], ["Ge", 0.4969, 0.2477, 0.3348], ["Ge", 0.7482, 0.9931, 0.3326], ["Ge", 0.4966, 0.7488, 0.3351], ["Ge", 0.7563, 0.5023, 0.3325], ["Ge", 0.125, 0.125, 0.2918], ["Ge", 0.375, 0.375, 0.2918], ["Ge", 0.125, 0.625, 0.2918], ["Ge", 0.375, 0.875, 0.2918], ["Ge", 0.625, 0.125, 0.2918], ["Ge", 0.875, 0.375, 0.2918], ["Ge", 0.625, 0.625, 0.2918], ["Ge", 0.875, 0.875, 0.2918], ["Ge", 0.0, 0.0, 0.2501], ["Ge", 0.25, 0.25, 0.2501], ["Ge", 0.0, 0.5, 0.2501], ["Ge", 0.25, 0.75, 0.2501], ["Ge", 0.5, 0.0, 0.2501], ["Ge", 0.75, 0.25, 0.2501], ["Ge", 0.5, 0.5, 0.2501], ["Ge", 0.75, 0.75, 0.2501], ["Ge", 0.125, 0.375, 0.2084], ["Ge", 0.375, 0.125, 0.2084], ["Ge", 0.125, 0.875, 0.2084], ["Ge", 0.375, 0.625, 0.2084], ["Ge", 0.625, 0.375, 0.2084], ["Ge", 0.875, 0.125, 0.2084], ["Ge", 0.625, 0.875, 0.2084], ["Ge", 0.875, 0.625, 0.2084], ["Ge", 0.0, 0.25, 0.1667], ["Ge", 0.25, 0.0, 0.1667], ["Ge", 0.0, 0.75, 0.1667], ["Ge", 0.25, 0.5, 0.1667], ["Ge", 0.5, 0.25, 0.1667], ["Ge", 0.75, 0.0, 0.1667], ["Ge", 0.5, 0.75, 0.1667], ["Ge", 0.75, 0.5, 0.1667], ["Ge", 0.125, 0.125, 0.125], ["Ge", 0.375, 0.375, 0.125], ["Ge", 0.125, 0.625, 0.125], ["Ge", 0.375, 0.875, 0.125], ["Ge", 0.625, 0.125, 0.125], ["Ge", 0.875, 0.375, 0.125], ["Ge", 0.625, 0.625, 0.125], ["Ge", 0.875, 0.875, 0.125], ["Ge", 0.9998, 0.0022, 0.0816], ["Ge", 0.2465, 0.253, 0.0811], ["Ge", 0.0002, 0.5039, 0.0817], ["Ge", 0.2508, 0.7485, 0.0803], ["Ge", 0.4937, 0.0097, 0.083], ["Ge", 0.7479, 0.2492, 0.0831], ["Ge", 0.4981, 0.5053, 0.0823], ["Ge", 0.7457, 0.752, 0.083], ["Ge", 0.1333, 0.3898, 0.0379], ["Ge", 0.371, 0.1314, 0.038], ["Ge", 0.1233, 0.8757, 0.0389], ["Ge", 0.3841, 0.6313, 0.0362], ["Ge", 0.62, 0.3743, 0.0431], ["Ge", 0.8776, 0.1338, 0.04], ["Ge", 0.6201, 0.8844, 0.0436], ["Ge", 0.8681, 0.6258, 0.0409], ["Ge", 0.9849, 0.2841, 0.9991], ["Ge", 0.2589, 0.9903, 0.9965], ["Ge", 0.9761, 0.765, 0.9992], ["Ge", 0.2811, 0.4887, 0.9924], ["Ge", 0.4845, 0.2751, 0.9974], ["Ge", 0.761, 0.9871, 0.0015], ["Ge", 0.4865, 0.7917, 0.9968], ["Ge", 0.7529, 0.4851, 0.0016], ["O", 0.3598, 0.7634, 0.7989], ["Ga", 0.7287, 0.9005, 0.5906], ["O", 0.2852, 0.5746, 0.6616], ["O", 0.8196, 0.284, 0.4501], ["Pr", 0.7903, 0.2254, 0.9314], ["O", 0.9891, 0.6335, 0.7454], ["Pr", 0.4819, 0.5736, 0.7956], ["Pr", 0.9659, 0.6591, 0.5985], ["Pr", 0.0147, 0.2692, 0.4905], ["O", 0.8312, 0.501, 0.5969], ["O", 0.4679, 0.422, 0.6171], ["O", 0.9889, 0.4769, 0.8144], ["O", 0.5978, 0.6237, 0.4359], ["O", 0.5002, 0.4028, 0.4551], ["Pr", 0.8194, 0.5127, 0.7716], ["Pr", 0.2525, 0.4659, 0.606], ["Ga", 0.365, 0.0794, 0.8352], ["O", 0.7682, 0.6896, 0.8959], ["O", 0.7186, 0.0183, 0.9525], ["Ga", 0.4789, 0.8167, 0.5859], ["O", 0.6631, 0.5532, 0.662], ["O", 0.2818, 0.2351, 0.5972], ["O", 0.044, 0.6485, 0.6616], ["O", 0.4819, 0.2886, 0.735], ["Pr", 0.4666, 0.7135, 0.4942], ["O", 0.7099, 0.1979, 0.6982], ["Pr", 0.5764, 0.103, 0.7481], ["Pr", 0.5213, 0.0467, 0.9184], ["Pr", 0.3008, 0.2973, 0.7643], ["O", 0.6748, 0.2777, 0.6224], ["O", 0.0803, 0.8664, 0.7018], ["Pr", 0.553, 0.3938, 0.6846], ["Ga", 0.3619, 0.4022, 0.4852], ["O", 0.9211, 0.6143, 0.53], ["Pr", 0.2619, 0.9053, 0.7535], ["Ga", 0.5658, 0.9951, 0.5185], ["O", 0.3638, 0.8806, 0.9795], ["O", 0.2169, 0.0359, 0.9497], ["O", 0.3798, 0.3745, 0.9747], ["O", 0.2913, 0.0112, 0.6876], ["O", 0.0112, 0.2322, 0.9515], ["O", 0.9535, 0.9978, 0.4668], ["O", 0.2468, 0.5335, 0.7457], ["Ga", 0.4367, 0.9758, 0.6669], ["O", 0.1566, 0.129, 0.5277], ["Pr", 0.1048, 0.1212, 0.8997], ["O", 0.7827, 0.887, 0.8408], ["O", 0.8738, 0.8826, 0.9859], ["O", 0.3869, 0.3138, 0.5294], ["Pr", 0.146, 0.6137, 0.8027], ["Pr", 0.1309, 0.5976, 0.5097], ["Pr", 0.8669, 0.8776, 0.9123], ["Ga", 0.8307, 0.483, 0.5416], ["O", 0.1204, 0.9379, 0.6126], ["O", 0.7202, 0.699, 0.7562], ["Pr", 0.2855, 0.4161, 0.881], ["O", 0.3655, 0.0861, 0.7805], ["O", 0.0803, 0.3842, 0.6369], ["Ga", 0.0253, 0.3175, 0.8119], ["O", 0.6588, 0.1435, 0.8862], ["Pr", 0.9143, 0.5325, 0.8785], ["O", 0.7811, 0.0221, 0.7587], ["Ga", 0.0866, 0.9309, 0.8318], ["O", 0.5856, 0.1489, 0.5301], ["O", 0.8635, 0.3811, 0.9829], ["O", 0.6974, 0.9181, 0.5376], ["O", 0.8977, 0.3847, 0.7061], ["O", 0.5455, 0.9264, 0.7021], ["O", 0.8529, 0.6538, 0.8227], ["Pr", 0.2184, 0.7857, 0.6526], ["O", 0.9798, 0.0172, 0.8035], ["O", 0.4785, 0.4711, 0.877], ["O", 0.9805, 0.1499, 0.6676], ["O", 0.0029, 0.7261, 0.9497], ["O", 0.6247, 0.7904, 0.6098], ["Ga", 0.2362, 0.2577, 0.5451], ["O", 0.1074, 0.149, 0.4317], ["O", 0.0534, 0.8736, 0.8816], ["O", 0.5033, 0.111, 0.6442], ["O", 0.1589, 0.6314, 0.5809], ["Ga", 0.7304, 0.7354, 0.8447], ["O", 0.3351, 0.5577, 0.4929], ["O", 0.3106, 0.4566, 0.816], ["Pr", 0.1913, 0.7347, 0.9154], ["O", 0.8454, 0.8074, 0.6903], ["Pr", 0.5662, 0.6226, 0.9133], ["O", 0.128, 0.5901, 0.8723], ["Pr", 0.6126, 0.5593, 0.5966], ["O", 0.1235, 0.6384, 0.4346], ["Pr", 0.9443, 0.9566, 0.6497], ["Pr", 0.6422, 0.7361, 0.6977], ["Ga", 0.6655, 0.1361, 0.6511], ["Ga", 0.3446, 0.6073, 0.7107], ["O", 0.3724, 0.7258, 0.8877], ["Pr", 0.8739, 0.8443, 0.7749], ["Pr", 0.9052, 0.1839, 0.7367], ["O", 0.3039, 0.7856, 0.4626], ["O", 0.1059, 0.8166, 0.7934], ["Pr", 0.6664, 0.3059, 0.4963], ["O", 0.2146, 0.0221, 0.8455], ["O", 0.0864, 0.8111, 0.5229], ["O", 0.6373, 0.1378, 0.4348], ["O", 0.1451, 0.3902, 0.5372], ["O", 0.4405, 0.9127, 0.5427], ["O", 0.245, 0.3173, 0.4599], ["O", 0.4586, 0.6735, 0.5621], ["Pr", 0.1901, 0.1715, 0.656], ["O", 0.5721, 0.7116, 0.8421], ["O", 0.5591, 0.2163, 0.9571], ["Pr", 0.5972, 0.3197, 0.8514], ["O", 0.4965, 0.5702, 0.7229], ["O", 0.5269, 0.945, 0.468], ["O", 0.6223, 0.1741, 0.8055], ["O", 0.8739, 0.2675, 0.7978], ["O", 0.905, 0.0813, 0.8947], ["O", 0.3262, 0.7677, 0.7106], ["O", 0.7518, 0.0225, 0.6258], ["Pr", 0.8879, 0.843, 0.509], ["Pr", 0.7971, 0.0947, 0.8311], ["O", 0.092, 0.293, 0.7621], ["O", 0.3876, 0.8776, 0.6246], ["Pr", 0.0965, 0.4602, 0.7024], ["O", 0.463, 0.9603, 0.8559], ["O", 0.3966, 0.2055, 0.8679], ["O", 0.2451, 0.3088, 0.6973], ["O", 0.6672, 0.4842, 0.5324], ["O", 0.8573, 0.3284, 0.5287], ["O", 0.8801, 0.8445, 0.5876], ["O", 0.6782, 0.5259, 0.9598], ["Pr", 0.8762, 0.3374, 0.6407], ["Ga", 0.9844, 0.7312, 0.7032], ["Pr", 0.2014, 0.9418, 0.5502], ["O", 0.7897, 0.3726, 0.8841], ["Pr", 0.4935, 0.2372, 0.5871], ["O", 0.5598, 0.7927, 0.9517], ["O", 0.1103, 0.29, 0.857], ["O", 0.6426, 0.463, 0.8014], ["Ga", 0.4303, 0.8057, 0.8456], ["O", 0.0117, 0.4606, 0.4647], ["O", 0.7688, 0.7712, 0.4623], ["O", 0.2422, 0.5461, 0.9465]]}, "structure_after_r2scan": {"lattice_angstrom": [[11.361, 0.0, 0.0], [0.0, 11.361, 0.0], [0.0, 0.0, 34.072]], "sites_fractional": [["Ge", 0.0137, 0.0174, 0.4215], ["Ge", 0.224, 0.2379, 0.4159], ["Ge", 0.0293, 0.5197, 0.4195], ["Ge", 0.2392, 0.7351, 0.4188], ["Ge", 0.5387, 0.0163, 0.423], ["Ge", 0.7491, 0.2226, 0.4101], ["Ge", 0.5208, 0.4966, 0.4143], ["Ge", 0.7206, 0.7176, 0.4193], ["Ge", 0.1239, 0.3777, 0.3734], ["Ge", 0.3791, 0.1192, 0.3824], ["Ge", 0.1285, 0.8772, 0.3793], ["Ge", 0.3713, 0.6146, 0.3772], ["Ge", 0.637, 0.3694, 0.3724], ["Ge", 0.8823, 0.1077, 0.3721], ["Ge", 0.6269, 0.8702, 0.3774], ["Ge", 0.8735, 0.6184, 0.3794], ["Ge", 0.9974, 0.2496, 0.333], ["Ge", 0.2529, 0.0007, 0.3358], ["Ge", 0.998, 0.7517, 0.3366], ["Ge", 0.2501, 0.4986, 0.3323], ["Ge", 0.4964, 0.2472, 0.3353], ["Ge", 0.7472, 0.9924, 0.3325], ["Ge", 0.4963, 0.7475, 0.3352], ["Ge", 0.7556, 0.5012, 0.3327], ["Ge", 0.125, 0.125, 0.2918], ["Ge", 0.375, 0.375, 0.2918], ["Ge", 0.125, 0.625, 0.2918], ["Ge", 0.375, 0.875, 0.2918], ["Ge", 0.625, 0.125, 0.2918], ["Ge", 0.875, 0.375, 0.2918], ["Ge", 0.625, 0.625, 0.2918], ["Ge", 0.875, 0.875, 0.2918], ["Ge", 0.0, 0.0, 0.2501], ["Ge", 0.25, 0.25, 0.2501], ["Ge", 0.0, 0.5, 0.2501], ["Ge", 0.25, 0.75, 0.2501], ["Ge", 0.5, 0.0, 0.2501], ["Ge", 0.75, 0.25, 0.2501], ["Ge", 0.5, 0.5, 0.2501], ["Ge", 0.75, 0.75, 0.2501], ["Ge", 0.125, 0.375, 0.2084], ["Ge", 0.375, 0.125, 0.2084], ["Ge", 0.125, 0.875, 0.2084], ["Ge", 0.375, 0.625, 0.2084], ["Ge", 0.625, 0.375, 0.2084], ["Ge", 0.875, 0.125, 0.2084], ["Ge", 0.625, 0.875, 0.2084], ["Ge", 0.875, 0.625, 0.2084], ["Ge", 0.0, 0.25, 0.1667], ["Ge", 0.25, 0.0, 0.1667], ["Ge", 0.0, 0.75, 0.1667], ["Ge", 0.25, 0.5, 0.1667], ["Ge", 0.5, 0.25, 0.1667], ["Ge", 0.75, 0.0, 0.1667], ["Ge", 0.5, 0.75, 0.1667], ["Ge", 0.75, 0.5, 0.1667], ["Ge", 0.125, 0.125, 0.125], ["Ge", 0.375, 0.375, 0.125], ["Ge", 0.125, 0.625, 0.125], ["Ge", 0.375, 0.875, 0.125], ["Ge", 0.625, 0.125, 0.125], ["Ge", 0.875, 0.375, 0.125], ["Ge", 0.625, 0.625, 0.125], ["Ge", 0.875, 0.875, 0.125], ["Ge", 0.0016, 0.0013, 0.0819], ["Ge", 0.2443, 0.2547, 0.0822], ["Ge", 0.001, 0.5023, 0.0819], ["Ge", 0.2526, 0.7481, 0.0807], ["Ge", 0.4956, 0.0066, 0.0839], ["Ge", 0.7493, 0.2474, 0.084], ["Ge", 0.4976, 0.5057, 0.0825], ["Ge", 0.7493, 0.7485, 0.0836], ["Ge", 0.1308, 0.3871, 0.0369], ["Ge", 0.3708, 0.1318, 0.0414], ["Ge", 0.1297, 0.8777, 0.0393], ["Ge", 0.3832, 0.6311, 0.0348], ["Ge", 0.6205, 0.3722, 0.045], ["Ge", 0.8775, 0.132, 0.0402], ["Ge", 0.6242, 0.8805, 0.0449], ["Ge", 0.8694, 0.6221, 0.0404], ["Ge", 0.9777, 0.2832, 0.9987], ["Ge", 0.2636, 0.9991, 0.9971], ["Ge", 0.983, 0.7644, 0.002], ["Ge", 0.2846, 0.4811, 0.9917], ["Ge", 0.4881, 0.266, 0.0007], ["Ge", 0.7664, 0.9802, 0.003], ["Ge", 0.492, 0.7954, 0.9966], ["Ge", 0.747, 0.483, 0.0023], ["O", 0.3623, 0.768, 0.8012], ["Ga", 0.727, 0.8948, 0.5905], ["O", 0.3116, 0.5648, 0.6627], ["O", 0.8205, 0.2776, 0.4519], ["Pr", 0.7838, 0.2129, 0.9316], ["O", 0.9757, 0.6401, 0.7468], ["Pr", 0.4783, 0.5739, 0.801], ["Pr", 0.9482, 0.6541, 0.6054], ["Pr", 0.0134, 0.272, 0.4916], ["O", 0.8218, 0.4925, 0.602], ["O", 0.4474, 0.4188, 0.6107], ["O", 0.9831, 0.4627, 0.8084], ["O", 0.5931, 0.6255, 0.4358], ["O", 0.4996, 0.4048, 0.4567], ["Pr", 0.8095, 0.5093, 0.7673], ["Pr", 0.2321, 0.4588, 0.6098], ["Ga", 0.3643, 0.0794, 0.8338], ["O", 0.7708, 0.6723, 0.8969], ["O", 0.7244, 0.0049, 0.9538], ["Ga", 0.4773, 0.8196, 0.5862], ["O", 0.6254, 0.5507, 0.6626], ["O", 0.2741, 0.2265, 0.598], ["O", 0.0559, 0.6226, 0.6648], ["O", 0.4891, 0.2786, 0.7333], ["Pr", 0.4652, 0.7118, 0.4924], ["O", 0.73, 0.1687, 0.6964], ["Pr", 0.5825, 0.0968, 0.7453], ["Pr", 0.5307, 0.0167, 0.9245], ["Pr", 0.3123, 0.2842, 0.7662], ["O", 0.6598, 0.2745, 0.6251], ["O", 0.0653, 0.8576, 0.6996], ["Pr", 0.4841, 0.4119, 0.6824], ["Ga", 0.3579, 0.4016, 0.4862], ["O", 0.9164, 0.6106, 0.5359], ["Pr", 0.2605, 0.9033, 0.7538], ["Ga", 0.563, 0.9959, 0.5196], ["O", 0.3866, 0.9072, 0.9818], ["O", 0.2215, 0.0507, 0.9515], ["O", 0.384, 0.3649, 0.9782], ["O", 0.2878, 0.0118, 0.6899], ["O", 0.0036, 0.2301, 0.9516], ["O", 0.9499, 0.9866, 0.4664], ["O", 0.2228, 0.5475, 0.7433], ["Ga", 0.4294, 0.9666, 0.6679], ["O", 0.1454, 0.1306, 0.5283], ["Pr", 0.0966, 0.1164, 0.8999], ["O", 0.7933, 0.8741, 0.845], ["O", 0.8782, 0.8771, 0.988], ["O", 0.3816, 0.3031, 0.5282], ["Pr", 0.1316, 0.6076, 0.7997], ["Pr", 0.1249, 0.5983, 0.5144], ["Pr", 0.8746, 0.8655, 0.913], ["Ga", 0.8273, 0.4765, 0.5465], ["O", 0.1203, 0.9365, 0.6135], ["O", 0.7286, 0.6994, 0.7523], ["Pr", 0.2802, 0.408, 0.8746], ["O", 0.3657, 0.0747, 0.7787], ["O", 0.0709, 0.3666, 0.6413], ["Ga", 0.0247, 0.3029, 0.81], ["O", 0.6503, 0.133, 0.8877], ["Pr", 0.9085, 0.5102, 0.8721], ["O", 0.78, 0.0075, 0.7613], ["Ga", 0.0901, 0.9297, 0.8327], ["O", 0.5872, 0.1495, 0.5317], ["O", 0.8511, 0.3739, 0.9832], ["O", 0.692, 0.9116, 0.5376], ["O", 0.8879, 0.38, 0.7119], ["O", 0.5438, 0.9212, 0.7021], ["O", 0.8532, 0.6463, 0.8216], ["Pr", 0.2107, 0.776, 0.6516], ["O", 0.9794, 0.0116, 0.8052], ["O", 0.4755, 0.4746, 0.8731], ["O", 0.9849, 0.1412, 0.6716], ["O", 0.0159, 0.7295, 0.9531], ["O", 0.6218, 0.7869, 0.6107], ["Ga", 0.232, 0.2553, 0.5459], ["O", 0.1, 0.1497, 0.4331], ["O", 0.0608, 0.8702, 0.8831], ["O", 0.4977, 0.0978, 0.6426], ["O", 0.1467, 0.6305, 0.5859], ["Ga", 0.7334, 0.7247, 0.8464], ["O", 0.3294, 0.5569, 0.4939], ["O", 0.3024, 0.4589, 0.8107], ["Pr", 0.1852, 0.7133, 0.9119], ["O", 0.8465, 0.7721, 0.6727], ["Pr", 0.5636, 0.619, 0.9122], ["O", 0.121, 0.5733, 0.8704], ["Pr", 0.5962, 0.5536, 0.596], ["O", 0.1219, 0.6407, 0.4367], ["Pr", 0.942, 0.9535, 0.6478], ["Pr", 0.6408, 0.7331, 0.6948], ["Ga", 0.6579, 0.1278, 0.6504], ["Ga", 0.3358, 0.6162, 0.7138], ["O", 0.3763, 0.7315, 0.8915], ["Pr", 0.8813, 0.8307, 0.7786], ["Pr", 0.903, 0.1637, 0.7389], ["O", 0.3067, 0.7899, 0.4608], ["O", 0.1062, 0.8136, 0.7948], ["Pr", 0.6662, 0.3039, 0.4975], ["O", 0.2127, 0.028, 0.8467], ["O", 0.0891, 0.8072, 0.5223], ["O", 0.6337, 0.1388, 0.4356], ["O", 0.1424, 0.3905, 0.5398], ["O", 0.4332, 0.9257, 0.5459], ["O", 0.2405, 0.3168, 0.4602], ["O", 0.4632, 0.6808, 0.5594], ["Pr", 0.1878, 0.1677, 0.6578], ["O", 0.573, 0.717, 0.8455], ["O", 0.5602, 0.1946, 0.9623], ["Pr", 0.596, 0.3123, 0.8498], ["O", 0.4809, 0.5697, 0.7307], ["O", 0.5244, 0.9447, 0.469], ["O", 0.6181, 0.1614, 0.8057], ["O", 0.8743, 0.248, 0.8001], ["O", 0.9008, 0.0699, 0.8964], ["O", 0.3221, 0.7741, 0.7085], ["O", 0.7513, 0.0204, 0.6238], ["Pr", 0.8875, 0.8353, 0.5113], ["Pr", 0.7895, 0.0809, 0.832], ["O", 0.0994, 0.2745, 0.7615], ["O", 0.3824, 0.865, 0.6264], ["Pr", 0.0908, 0.4393, 0.706], ["O", 0.4555, 0.9668, 0.8604], ["O", 0.3811, 0.2319, 0.8511], ["O", 0.2647, 0.3158, 0.6962], ["O", 0.6649, 0.476, 0.5351], ["O", 0.8557, 0.3256, 0.5301], ["O", 0.8801, 0.8421, 0.5854], ["O", 0.6592, 0.5272, 0.9641], ["Pr", 0.8572, 0.3253, 0.6481], ["Ga", 0.9778, 0.7172, 0.7002], ["Pr", 0.1997, 0.9454, 0.5508], ["O", 0.7786, 0.3597, 0.8852], ["Pr", 0.4859, 0.231, 0.5874], ["O", 0.5626, 0.797, 0.9508], ["O", 0.0985, 0.287, 0.8586], ["O", 0.6462, 0.4647, 0.8049], ["Ga", 0.4291, 0.811, 0.848], ["O", 0.0104, 0.4647, 0.4669], ["O", 0.7661, 0.7599, 0.465], ["O", 0.2479, 0.5325, 0.9451]]}, "definitions": "The barrier for holes is the channel's valence edge less the insulator's, and that for electrons is the insulator's conduction edge less the channel's. By our own rule, the glass's valence edge passes over one filled level for every 20 anions, which in oxides usually puts it 0.2 to 0.7 eV under the highest, and with nitrogen can put it further. Its conduction edge passes over up to as many empty levels that are spread over fewer than ten atoms.", "run_times": ["r²SCAN and HSE06 on the channel's crystal in our DFT code (8 atoms): 44 s on 16 vCPUs (Intel Xeon).", "melt, quench and vibrations of the glass with PET-MAD, 6 runs (100 atoms): 1,234 to 2,004 s each on 4 vCPUs (AMD EPYC, Intel Xeon).", "r²SCAN relaxation of the glass in our DFT code, 6 runs (100 atoms): 270 to 1,003 s each on 16 vCPUs (AMD EPYC, Intel Xeon).", "levels of the glass in our DFT code, once with HSE06 and twice with dielectric-dependent PBE0, 6 runs (100 atoms): 258 to 734 s each on 16 vCPUs (AMD EPYC, Intel Xeon).", "melt and quench of the insulator on the channel with PET-MAD, 10 runs (229 atoms): 833 to 2,059 s each on 16 vCPUs (AMD EPYC, Intel Xeon).", "r²SCAN relaxation of the stack in our DFT code, 10 runs (229 atoms): 389 to 681 s each on 16 vCPUs (AMD EPYC, Intel Xeon)."]}